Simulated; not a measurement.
{"formula": "MgBe2Te3", "space_group": "Cc", "property": "Seebeck coefficient against doping and temperature", "of": {"carriers": "holes"}, "method": {"name": "Boltzmann equation at a constant relaxation time, on r²SCAN's bands with spin–orbit coupling and without rVV10", "program": "The DFT code and BoltzTraP2 26.3.1", "known_error": "In our only tests with gaps over 1 eV in r²SCAN, on three oxides and TiCoSb, whose gaps reach 2.2 eV, it fell short of all 14 measured coefficients, typically by a third."}, "notes": ["BoltzTraP2 interpolated the bands from 330 k-points that symmetry leaves distinct, and misses further points near the edges by about 1 meV.", "Each mass is that of one parabolic band with as many holes and the same conductivity or Seebeck coefficient.", "The values without an axis are for grains of all orientations side by side. In so low a symmetry the axes are the conductivity's principal ones, which are found anew at each doping and temperature.", "While one sign of carrier conducts, the coefficient depends on how the relaxation time changes with energy, and not on its length. The second set of values has scattering in proportion to the density of states, which in doped crystals missed measurements by more, nearly always falling short, and sometimes had the wrong sign.", "The highest power factor is sought among the dopings of 10¹⁷ to 10²¹ per cm³ that give the coefficient the carriers' own sign, and leave the Fermi level within 0.5 eV of the gap.", "Doping only moves the Fermi level in the static crystal's bands, which is crude at 10²¹ per cm³. Phonon drag and polarons are left out, and whether the crystal can be so doped or so heated isn't calculated.", "The remaining notes are on the crystal's structure and ground state.", "The gap in r²SCAN+rVV10 is typically 20 to 30% too narrow, by our tests.", "With spin–orbit coupling a gap in r²SCAN+rVV10 is usually too narrow, so it needn't be nearer the real one than the gap without."], "structure": {"cell": {"a": 7.219, "b": 12.614, "c": 7.152, "beta": 108.58}, "sites": [["Mg", "4a", 0, 0.0862, 0], ["Be", "4a", 0.0011, 0.4165, 0.9937], ["Be", "4a", 0.497, 0.2427, 0.9929], ["Te", "4a", 0.3554, 0.3986, 0.0976], ["Te", "4a", 0.3602, 0.233, 0.6262], ["Te", "4a", 0.4034, 0.08, 0.1295]], "relaxed_in": "r²SCAN+rVV10", "starting_structure": "a calculated one from the Alexandria database"}, "values": {"net_doping_per_cm3": [1e+18, 1e+19, 1e+20, 1e+21], "seebeck_coefficient_microvolt_per_K": {"300 K": [455, 267, 116, 34], "600 K": [571, 375, 193, 66], "900 K": [634, 436, 246, 93]}, "seebeck_coefficient_with_scattering_by_density_of_states_microvolt_per_K": {"300 K": [355, 176, 67, 9], "600 K": [483, 290, 126, 22], "900 K": [552, 355, 173, 38]}, "seebeck_coefficient_by_axis_microvolt_per_K": {"best conducting": {"300 K": [430, 244, 106, 32], "600 K": [554, 359, 183, 63], "900 K": [622, 425, 238, 90]}, "second": {"300 K": [476, 286, 122, 35], "600 K": [582, 385, 199, 70], "900 K": [642, 444, 253, 98]}, "third": {"300 K": [482, 290, 122, 35], "600 K": [583, 386, 198, 66], "900 K": [640, 442, 250, 91]}}, "conductivity_over_relaxation_time_1e18_per_ohm_m_s": {"300 K": [0.052, 0.5, 4.6, 36], "600 K": [0.046, 0.46, 4.4, 35], "900 K": [0.042, 0.42, 4.0, 33]}, "conductivity_over_relaxation_time_by_axis_1e18_per_ohm_m_s": {"best conducting": {"300 K": [0.076, 0.71, 5.5, 39], "600 K": [0.057, 0.56, 5.0, 37], "900 K": [0.049, 0.48, 4.6, 35]}, "second": {"300 K": [0.041, 0.41, 4.3, 36], "600 K": [0.041, 0.41, 4.1, 35], "900 K": [0.04, 0.4, 3.9, 33]}, "third": {"300 K": [0.038, 0.39, 4.1, 34], "600 K": [0.039, 0.39, 3.9, 33], "900 K": [0.037, 0.37, 3.7, 31]}}, "fermi_level_below_the_valence_band_top_eV": {"300 K": [-0.06, 0.0, 0.1, 0.34], "600 K": [-0.2, -0.08, 0.07, 0.33], "900 K": [-0.36, -0.18, 0.02, 0.31]}, "conductivity_mass_in_electron_masses": {"300 K": [0.55, 0.56, 0.61, 0.78], "600 K": [0.62, 0.62, 0.65, 0.81], "900 K": [0.67, 0.68, 0.7, 0.85]}, "seebeck_mass_in_electron_masses": {"300 K": [0.74, 0.78, 0.93, 1.1], "600 K": [0.91, 0.92, 0.97, 1.1], "900 K": [0.99, 0.99, 1.0, 1.1]}, "highest_power_factor_over_relaxation_time_1e10_W_per_m_K2_s": {"300 K": 6.2, "600 K": 18, "900 K": 32}, "doping_at_that_power_factor_per_cm3": {"300 K": 1e+20, "600 K": 3e+20, "900 K": 4e+20}, "seebeck_coefficient_at_that_power_factor_microvolt_per_K": {"300 K": 116, "600 K": 126, "900 K": 140}, "gap_of_these_bands_eV": 2.18}, "ground_state": {"method": "r²SCAN+rVV10", "program": "dft", "energy_above_hull_meV_per_atom": 45, "magnetic_order": "none"}, "notes_on_the_results": {"notes": ["The bands have a gap of 2.18 eV, against a gap of 2.44 eV without spin–orbit coupling.", "Within 0.3 eV of their top, the valence bands have maxima at Γ (one valley) and at Γ (one valley, 0.04 eV lower)."]}, "run_times": {"this_property": ["r²SCAN single point, 2 runs (12 atoms): 15 s (36 k-points) and 30 s (135 k-points) on 4 vCPUs (AMD EPYC).", "r²SCAN single point with band energies (12 atoms, 36 k-points, bands at 79 k-points): 15 s on 16 vCPUs (AMD EPYC).", "r²SCAN single point with band energies, 2 runs (12 atoms, 36 k-points): 17 s (bands at 8 k-points) and 21 s (bands at 20 k-points) on 4 vCPUs (AMD EPYC).", "r²SCAN+SOC single point with band energies, 3 runs (12 atoms, 36 k-points): from 29 s (bands at 46 k-points) to 91 s (bands at 207 k-points) on 16 vCPUs (AMD EPYC), summing to 2.9 min.", "BoltzTraP2, band interpolation and Boltzmann transport (12 atoms, 16 bands, 330 irreducible k-points): 7 s on 4 vCPUs (AMD EPYC).", "BoltzTraP2, band interpolation and search for valleys (12 atoms, 16 bands, 330 irreducible k-points): 4 s on 4 vCPUs (AMD EPYC).", "Together these used 57 vCPU-minutes."]}}